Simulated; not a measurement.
{"formula": "MgNiBi", "space_group": "F-43m", "property": "plasma frequency and Fermi velocity", "method": {"name": "r²SCAN", "program": "The DFT code and BoltzTraP2 26.3.1", "known_error": "In our tests on 28 metals, its plasma frequencies missed the measured ones by 13% in the median and were mostly too high, most of all in the magnets Fe and FeSn, at 1.7 and 2.6 times the measured."}, "notes": ["BoltzTraP2 interpolated the bands from 120 irreducible k-points. The sums over the Fermi surface are at 300 K, without spin–orbit coupling. The plasma frequency is Drude's, unscreened. All electrons are taken to have one mean free path λ, which isn't calculated. Correlations that make electrons heavier are left out."], "structure": {"cell": {"a": 6.2}, "sites": [["Mg", "4a", 0, 0, 0], ["Ni", "4c", 0.25, 0.25, 0.25], ["Bi", "4b", 0.5, 0.5, 0.5]], "relaxed_in": "r²SCAN", "starting_structure": "a calculated one from the Materials Project"}, "values": {"plasma_frequency_eV": 5.77, "rms_fermi_velocity_1e5_m_per_s": 7.31, "resistivity_times_mean_free_path_1e-16_ohm_m2": 11.1}, "ground_state": {"method": "r²SCAN", "program": "dft", "energy_above_hull_meV_per_atom": 0, "magnetic_order": "none"}, "run_times": {"this_property": ["r²SCAN single point with band energies, 3 runs (3 atoms, 9×9×9 k-mesh): from 8 s (bands at 56 k-points) to 16 s (bands at 320 k-points) on 4 vCPUs (Intel Xeon), summing to 35 s.", "BoltzTraP2, band interpolation and Boltzmann transport, 2 runs (3 atoms, 3 bands): 8 s (120 irreducible k-points) and 9 s (56 irreducible k-points) on 4 vCPUs (AMD EPYC).", "Together these used 3.5 vCPU-minutes."]}}